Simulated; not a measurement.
{"formula": "Bi2Te2Se", "space_group": "R-3m", "property": "point defect", "of": {"defect": "Se on Bi's site"}, "method": {"name": "HSE06 supercell at one k-point, with the atoms held where r²SCAN+rVV10 left them after a search in PBEsol, and corrected for its size", "program": "VASP 6.6.1, with our DFT code for the band gap and the permittivities, and pydefect 0.10.1 for the correction", "known_error": "This sort of defect wasn't checked systematically, but donors' levels deeper than 0.1 eV were 0.3 eV from measured ones on average, and anion vacancies' 0.5 eV."}, "notes": ["Charges from +1 to −1 were calculated, in a supercell of 50 atoms whose images lie 11.4 Å apart. There, at one mean-value k-point, away from Γ, VASP relaxed ten defect structures with PBEsol, and then, with r²SCAN+rVV10, the best at each charge that the defect held. A relaxation stops, often at its first step in the second functional, once it is predicted to gain under 4 meV more in the first or 8 meV in the second, and that gain is counted. One that runs out of steps may have up to 50 meV left. The size correction (after Kumagai and Oba) uses a static permittivity of 18 to 83 by axis.", "The remaining notes are on the crystal's structure and ground state.", "The ground state's two gaps alone don't show whether spin–orbit coupling has inverted the bands.", "Without spin–orbit coupling, the gap in r²SCAN+rVV10 of a compound of Pb, Bi or Po can be far wider than the real one, as it is in PbTe and Bi₂Te₃.", "With spin–orbit coupling a gap in r²SCAN+rVV10 is usually too narrow, unless the bands are inverted, so it needn't be nearer the real one than the gap without."], "caution": "Some of these results are doubtful; see the notes after them.", "structure": {"cell": {"a": 4.303, "c": 30.935}, "sites": [["Bi", "6c", 0, 0, 0.3931], ["Te", "6c", 0, 0, 0.2168], ["Se", "3a", 0, 0, 0]], "relaxed_in": "r²SCAN+rVV10", "starting_structure": "a calculated one from the Materials Project"}, "values": {"host_band_gap_eV": 0.71, "stable_charges": [1, 0, -1], "transition_levels": [{"charges": "+1/0", "above_valence_band_eV": 0.26, "below_conduction_band_eV": 0.45}, {"charges": "0/-1", "above_valence_band_eV": 0.46, "below_conduction_band_eV": 0.25}]}, "ground_state": {"method": "r²SCAN+rVV10", "program": "our DFT code", "energy_above_hull_meV_per_atom": 0, "magnetic_order": "none"}, "notes_on_the_results": {"notes": ["VASP then ran HSE06 on four of the defect's structures and on the perfect cell, with the atoms held. Those are the states that were stable in r²SCAN or might become so, and the hybrid hasn't tested any other charge. The valence-band top is the perfect cell's highest level, moved by r²SCAN's step from its k-point to the true top, and the gap of 0.7 eV is HSE06's by our DFT code. These values leave out spin–orbit coupling, which narrows the ground state's gap by 0.31 eV.", "As the Fermi level rises through the gap, the defect's charge goes from +1 to 0, then −1. (+1/0) lies 0.26 eV above the valence-band top and 0.45 eV below the conduction-band bottom. (0/−1) lies 0.46 eV above the valence-band top and 0.25 eV below the conduction-band bottom.", "Counting from the valence-band top, the study from r²SCAN+rVV10's energies, in the same gap, has (+1/0) at 0.29 eV; (0/−1) at 0.48 eV.", "At a charge of +1, it has 3 Te at 2.73 to 2.77 Å and 3 Se at 3.06 to 3.09 Å, where Bi had 3 Te at 3.04 Å and 3 Se at 3.10 Å. At a charge of 0, with one unpaired electron and 72% of the atoms' spin on one Te and one Se, it has 3 Te at 2.62 to 3.14 Å, where Bi had 3 Te at 3.04 Å and 3 Se at 3.10 Å, and lies 0.4 Å off the site. At a charge of −1, it has 2 Te at 2.61 Å and 3 Se at 3.27 Å, where Bi had 3 Te at 3.04 Å and 3 Se at 3.10 Å, and lies 0.3 Å off the site.", "At a charge of +1, HSE06 leaves a force of 0.7 eV/Å, net of any in the perfect cell, on an atom, so that state might gain up to some tenths of an eV by relaxing.", "Places off the site weren't searched at a charge of +1, and so small an ion may lie lower at one. Only the nearest neighbours are listed, so longer bonds may be left out.", "The charge 0 is stable by only 0.10 eV, which is within this method's error, so it may not be stable at all."]}, "run_times": {"this_property": ["Our DFT code, r²SCAN single point, 2 runs (5 atoms): 3 s (64 k-points) and 4 s (338 k-points) on 4 vCPUs (AMD EPYC).", "Our DFT code, r²SCAN single point with band energies, 3 runs (5 atoms): from 6 s (147 k-points, bands at 3 k-points) to 7 s (147 k-points, bands at 88 k-points) on 4 vCPUs (AMD EPYC), summing to 19 s.", "Our DFT code, HSE06 single point with band energies (5 atoms, 100 k-points, bands at 4 k-points): 6.5 min on 16 vCPUs (AMD EPYC).", "Our DFT code, r²SCAN DFPT Γ-point phonons, permittivity and Born charges with their ground state (5 atoms, 338 k-points, further k-points of its own for the field's response): 79 s on 16 vCPUs (AMD EPYC).", "pydefect, finite-size charge corrections, 17 runs: 2 to 4 s each on 4 vCPUs, summing to 43 s.", "Its runs, timed or not, include those on the perfect crystal, and the semilocal search for the defect's structures."]}}